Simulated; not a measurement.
{"formula": "ZrCu3Si2", "space_group": "C2/m", "property": "Bader charges", "method": {"name": "r²SCAN, with Bader's analysis of the density", "program": "our DFT code", "known_error": "In our tests on over 100 crystals, our DFT code's and VASP's mean charges of an element differed by 0.01 e in the median, and by about 0.3 e at most, in perchlorates, where our DFT code's match a calculation with all the electrons."}, "notes": ["Sites are numbered by element in the order of the structure's list, and are given only where an element's atoms differ by 0.05 e or more.", "A Bader charge is not an oxidation state: in a salt it's usually smaller, and in an alloy it also counts how the atoms share the space.", "Our own script averages the atoms' charges, and gives any maximum of the density on a bond between two like atoms of a non-metal or metalloid to those atoms.", "Electrons between the atoms, as in an electride, count as an atom's unless the density has a maximum there."], "structure": {"cell": {"a": 14.079, "b": 3.775, "c": 7.059, "beta": 116.52}, "sites": [["Zr", "4i", 0.1455, 0, 0.0634], ["Cu", "4i", 0.0422, 0, 0.3781], ["Cu", "4i", 0.3131, 0, 0.5415], ["Cu", "4i", 0.3985, 0, 0.3032], ["Si", "4i", 0.1997, 0, 0.7088], ["Si", "4i", 0.4803, 0, 0.8271]], "relaxed_in": "r²SCAN", "starting_structure": "a calculated one from the Alexandria database"}, "values": {"mean_charges_e": {"Zr": 1.6, "Cu": -0.22, "Si": -0.47}, "charges_of_unlike_sites_e": {"Cu1": -0.18, "Cu2": -0.17, "Cu3": -0.3, "Si1": -0.51, "Si2": -0.44}, "mean_basin_volumes_Å3": {"Zr": 14.5, "Cu": 12.5, "Si": 16.0}}, "ground_state": {"method": "r²SCAN", "program": "our DFT code", "energy_above_hull_meV_per_atom": 34, "magnetic_order": "none"}, "run_times": {"this_property": ["Our DFT code, r²SCAN single point with Bader charges (12 atoms, 560 k-points): 51 s on 16 vCPUs (Intel Xeon)."]}}